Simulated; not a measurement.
{"formula": "PbMn(SeO4)2", "space_group": "R32", "property": "refractive index and optical absorption", "method": {"name": "r²SCAN+U by independent particles, moved to HSE06's gap, without excitons, local fields, phonons or spin–orbit coupling", "program": "dft", "known_error": "We have no test on magnets, and in our tests on 54 other crystals with direct gaps over 1.2 eV, it missed the refractive index measured below the gap by 3% on average."}, "notes": ["In a magnet one shift for all transitions is crude, and those within an ion's own shell, which colour many such crystals, are missing. If p, d or f levels of Pb form a band edge, spin–orbit coupling mixes them, which can brighten a weak or forbidden transition, though not one that parity forbids, and can shrink the spread between polarisations.", "Spin–orbit coupling, which is left out, narrows the band gap by an estimated 0.27 eV, and may move the onsets by as much.", "The onsets share the error of HSE06's gap. In our tests on 44 magnetic insulators of 3d metals, HSE06 missed the measured gap, mostly an edge of absorption, by 0.7 eV on average, and was usually too wide.", "Coordinates of k are in the reciprocal axes of the conventional cell.", "The remaining notes are on the crystal's structure and ground state.", "In our tests on oxides of divalent Mn or Ni, the gap in r²SCAN with a U was mostly too narrow, by up to 1.8 eV.", "With spin–orbit coupling a gap in r²SCAN+U is usually too narrow, so it needn't be nearer the real one than the gap without.", "r²SCAN+U can choose the wrong magnetic order, or give one to a crystal that really has none."], "caution": "The crystal's structure or ground state is in some doubt; see the notes after the results.", "structure": {"cell": {"a": 4.971, "c": 22.818}, "sites": [["Pb", "3a", 0, 0, 0], ["Mn", "3b", 0, 0, 0.5], ["Se", "6c", 0, 0, 0.2497], ["O", "6c", 0, 0, 0.3222], ["O", "18f", 0.001, 0.3173, 0.2286]], "relaxed_in": "r²SCAN+U (U = 1.7 eV on Mn)", "starting_structure": "a calculated one from the Alexandria database"}, "values": {"refractive_index_at_long_wavelengths": 1.92, "electronic_permittivity": 3.7, "refractive_index_at_589_nm": 1.96, "refractive_index_at_589_nm_by_polarisation": {"across c": 1.97, "along c": 1.94}, "birefringence_at_long_wavelengths": 0.034, "birefringence_at_589_nm": 0.036, "abbe_number": 35, "onset_of_direct_absorption_at_1_per_μm_eV": 4.89, "onset_above_band_gap_eV": 0.7, "onset_of_direct_absorption_at_10_per_μm_eV": 5.67, "direct_absorption_at_589_nm_per_μm": 0, "efficiency_of_an_ideal_solar_cell_0.5_μm_thick_by_direct_absorption_percent": 0.0}, "ground_state": {"method": "r²SCAN+U", "program": "dft", "energy_above_hull_meV_per_atom": 95, "magnetic_order": "ferromagnetic", "kind_of_order_is_decided_in_this_method": false}, "notes_on_the_results": {"notes": ["Every transition is moved up by 1.02 eV, which makes the least direct gap 4.53 eV, as in HSE06. The band gap in HSE06 is 4.19 eV, and without phonons nothing is absorbed between the two.", "The transition across r²SCAN+U's least direct gap, at the zone-boundary point k = (0, 0, 1.5), is weak: its Kane energy 2|p|²/m is 0.46 eV, as a mean over polarisations (0.69 across c and 0.00 along c). That is summed over the 2 transitions within about 0.03 eV of the lowest. The first transition at that point whose mean Kane energy is 1 eV or more lies 1.21 eV higher.", "Direct absorption that is under 1 per μm, but can still matter in a thick piece, begins at the least direct gap of 4.53 eV.", "Some polarisation reaches 1 per μm at 4.82 eV, and at 5.08 eV all of them do, a spread of 0.26 eV. By axis, it is first reached at 5.08 eV across c and 4.82 eV along c.", "Up to 12 eV, the mean ε₂, smoothed by 0.1 eV, has peaks of 4.5 at 6.5 eV, 4.8 at 7.7 eV and 3.2 at 10.3 eV.", "The remaining notes are on the crystal's structure and ground state.", "The magnetic order is undecided, since the lowest states are too close to rank with confidence.", "The gap depends on the order: in r²SCAN+U and on the same k-points, another state, with opposed spins and no net moment, has a gap that is 0.13 eV wider."]}, "run_times": {"this_property": ["HSE06 single point (12 atoms, 32 k-points, spin-polarised): 20 s on 16 vCPUs (Intel Xeon).", "r²SCAN+U single point with independent-particle optics (12 atoms, 256 k-points, 98 bands, k·p interpolation between the k-points, spin-polarised): 1.9 min on 4 vCPUs (Intel Xeon).", "r²SCAN+U single point with independent-particle optics (12 atoms, 256 k-points, 1 k-point for the optics, 26 empty bands, spin-polarised): 2.1 min on 4 vCPUs (Intel Xeon).", "Together these used 21 vCPU-minutes."]}}